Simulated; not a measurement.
{"formula": "V2FePd6", "space_group": "Fmmm", "property": "magnetic moments under pressure", "method": {"name": "r²SCAN, from cells of slightly less and more volume with the shape and atoms relaxed, at 0 K", "program": "dft", "known_error": "In our tests of r²SCAN on three strongly magnetic metals, the net moment's fall with pressure was within 12% of the measured one in two of them, but three times too small in YFe₂, and in 29 crystals whose d ln m/d ln V was 1 or more, another meta-GGA found no magnetic order in half, and typically differed by a factor of two in the rest."}, "notes": ["The remaining notes are on the crystal's structure and ground state.", "r²SCAN puts the magnetic metals Cr, Fe and Co too low in energy beside many of their compounds, so one that has been made can seem unstable, most of all where that element is among its competing phases.", "r²SCAN can give a metal moments that are too large, or that the real one lacks, and can choose the wrong order."], "structure": {"cell": {"a": 3.869, "b": 11.497, "c": 11.654}, "sites": [["V", "8i", 0, 0, 0.34], ["Fe", "4a", 0, 0, 0], ["Pd", "8h", 0, 0.3387, 0], ["Pd", "16m", 0, 0.1583, 0.1675]], "relaxed_in": "r²SCAN", "starting_structure": "a calculated one from the Alexandria database"}, "values": {"log_moment_slope_with_log_volume": 0.9, "hydrostatic_bulk_modulus_GPa": 172}, "ground_state": {"method": "r²SCAN", "program": "dft", "energy_above_hull_meV_per_atom": 1, "magnetic_order": "antiferromagnetic"}, "notes_on_the_results": {"notes": ["With 2% less and more volume (steps of 0.02 in ln V), and the shape and atoms relaxed, in the same magnetic order, the pressure changes by +3.63 and −3.26 GPa, which is a bulk modulus of 172 GPa. Each 1% of volume changes a by 0.34%, b by 0.30% and c by 0.36%.", "The integral of the spin density's size, which is 0.86 μB per atom, changes by −1.84% when squeezed and by +1.78% when stretched, so d ln m/d ln V is 0.90."]}, "run_times": {"this_property": ["r²SCAN relaxation in a fixed cell, 6 runs (18 atoms, 324 k-points, spin-polarised): from 32 s to 53 s (both of those: 3 steps) on 16 vCPUs, summing to 3.9 min."]}}